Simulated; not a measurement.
{"property": "adsorption energy", "adsorbate": "NF3", "adsorbate_name": "nitrogen trifluoride", "adsorbate_formula": "F3N", "surface": "dried amorphous SiO₂, with strained, exposed Si and 1.4 free OH per nm²", "series": ["Adsorption of fluorinating gases on dried amorphous SiO₂, with strained, exposed Si and 1.4 free OH per nm², changing the gas", "Adsorption of the compounds MF3 on dried amorphous SiO₂, with strained, exposed Si and 1.4 free OH per nm², changing the central atom M", "Adsorption of NF3 on amorphous SiO₂, changing how the surface is ended"], "definition": "The energy of the slab with one adsorbate, less those of the relaxed clean slab and the free adsorbate, so that a negative one means binding. It has no zero-point, thermal or spin–orbit term.", "method": "Plane-wave PAW DFT, with a dipole correction and Gaussian smearing of 0.01 eV, extrapolated to none. r²SCAN+rVV10 relaxed the slabs at a cutoff of 570 eV with the Γ point. rev-vdW-DF2, RPBE-D3, HSE06-D3 and ωB97M-V are self-consistent single points on those structures, at 510 eV (570 for ωB97M-V). D3 is the dftd3 library's, with zero damping for RPBE and Becke–Johnson damping for HSE06. The free adsorbate is in a box, at Γ. The DFT code's cutoffs are the middle of a smooth edge, and its single points have its search for lower electronic states. The slab's runs have no spin, and that with the adsorbate was tested for a magnetic state.", "slab": "The slab was cut from a glass that the learned potential PET-MAD-S 1.6 quenched from the melt, and that r²SCAN+rVV10 relaxed to zero stress. Its lower part is held, and the cut bonds there are capped with H or OH. That potential chose which silanols to condense, and annealed the top, and r²SCAN+rVV10 then chose among several forms. Its cell has 58 O, 29 Si and 8 H, and one adsorbate on one side, which is 0.69 per nm².", "search": "The learned potential PET-MAD with D3 and another learned potential proposed poses from 208 starts and 48 further moves. DFT took a few steps in 11 trials, and went on to relax 5. The search was for the whole molecule, and didn't look for its reactions, whose products may lie much lower. Starts were put in contact, so a barrier may lie between the gas and a structure here.", "known_errors": "Against 14 measured energies of small molecules on hydroxylated silica, r²SCAN+rVV10 failed our check. It missed them by 0.51 eV on average (95% of their mean), mostly binding too strongly, and changes between like cases by 0.30 eV (326%). The other methods' errors in the energies were 83% in rev-vdW-DF2, 78% in RPBE-D3, 101% in HSE06-D3 and 93% in ωB97M-V. All but one of those cases set a powder against the best site of a small patch of glass, which has deep hollows and strained Si. They leave out additions across a Si–O bond, by a rule made after the first results. On quartz, the one crystal, r²SCAN+rVV10's error was 5%. None of those adsorbates had F. In 76 adsorptions of molecules on silicon and, less often, its oxide and nitride, mostly weak ones, the mean differences from our values corrected to CCSD(T) were 8% (0.05 eV) for r²SCAN+rVV10, 10% for rev-vdW-DF2, 12% for ωB97M-V, 15% for RPBE-D3 and 17% for HSE06-D3. In 70 random cases, two searches that were at least as thorough as this one differed by over 0.05 eV in five (by up to 1.2 eV, or about 50%), and in a sixth only one of them found a minimum with the molecule whole. So a lower structure is missed in a few per cent or more. In 25 cases, 1.3 to 2 times the area moved the energy by 0.02 eV on average (1%), and 0.19 at most. In 27 cases on nine crystalline faces, a slab half as thick again moved it by 0.01 eV on average (1%) and 0.08 at most, but on rutile TiO₂(110) the thickness moved it by up to 0.3 eV (12%). ", "notes": ["This is one patch of 1.5 nm² of one glass, whose sites differ from each other and from other patches'. It has strained small rings, and hollows about 5 Å deep. Its two silanols are a vicinal pair, with no hydrogen bond. One top Si is strongly flattened, and may be unusually reactive.", "The energies here count from a higher, metastable form."], "adsorption_energy_eV": {"r²SCAN+rVV10": -0.36, "rev-vdW-DF2": -0.25, "RPBE-D3": -0.11, "HSE06-D3": -0.21, "ωB97M-V": -0.34}, "agreement": "The 5 functionals agree on the sign. They span 0.25 eV, or 69% of r²SCAN+rVV10's value.", "lower_product_from_another_start": {"about": "So in r²SCAN+rVV10 the whole adsorbate is at best metastable. The barrier to this wasn't calculated and may be high, and other products may lie lower.", "binding": "It is split into FNO (with O from the slab, with no bond to the surface) and 2 × F (bonded to the surface's Si). Within the adsorbate 2 F–N bonds opened. Within the slab 2 Si–O bonds opened.", "energy_from_the_same_zero_eV": {"r²SCAN+rVV10": -5.43, "rev-vdW-DF2": -5.13, "RPBE-D3": -5.16, "HSE06-D3": -5.16, "ωB97M-V": -5.33}}, "in_r²SCAN+rVV10": {"geometry": {"about": "A bond here is a distance within 0.4 Å of the sum of two covalent radii, or 0.3 Å with H.", "binding": "No atom of it is within bonding distance of the surface, and it has no ordinary hydrogen bond.", "pair_that_comes_nearest_to_a_bond_ang": {"adsorbate N to surface Si": 3.16}, "height_of_its_lowest_F_over_the_outermost_O_ang": -2.25, "its_most_changed_bonds_free_and_adsorbed_ang": {"F–N": [[1.381, 1.376], [1.381, 1.383], [1.381, 1.381]]}, "largest_move_in_the_slab_but_for_H_ang": {"O": 0.06}, "shortest_distance_to_its_periodic_images_ang": 10.06}, "parts_of_the_energy_eV": {"straining_the_slab": 0.01, "straining_the_adsorbate": 0.0, "joining_the_two_in_those_shapes": -0.37}, "rVV10's_term_within_the_whole_eV": -0.25, "bader_charges_e": {"net_on_the_adsorbate's_atoms": -0.02}, "dipole_of_the_free_adsorbate_debye": 0.22, "shift_of_the_vacuum_level_on_adsorption_eV": 0.0, "vibrations": {"about": "Harmonic and unscaled. The slab is fixed. Modes against the surface are rough, and those under 100 cm⁻¹ aren't listed.", "free_per_cm": [1048, 856, 853, 647, 484, 484], "adsorbed_per_cm": [1045, 859, 843, 650, 487, 486, 127], "change_of_zero_point_energy_on_adsorption_eV": 0.02}, "other_relaxed_structures": [{"binding": "No atom of it is within bonding distance of the surface, and it has no ordinary hydrogen bond.", "energy_from_the_same_zero_eV": -0.32}, {"binding": "No atom of it is within bonding distance of the surface. It accepts 1 hydrogen bond.", "energy_from_the_same_zero_eV": -0.27}], "structure": {"about": "In Å, from the slab's nearest atom, with z along the outward normal.", "cell_ang": [[12.048, 0.0, 0.0], [-0.184, 12.041, 0.0], [0.0, 0.0, 27.0]], "adsorbate": ["N 2.71 2.18 2.15", "F 2.82 3.23 1.26", "F 2.12 1.21 1.36", "F 1.65 2.59 2.93"], "nearest_atoms_of_the_slab": ["O 0.00 0.00 0.00", "O 2.02 5.20 -0.56", "O 5.15 1.03 0.99", "O 4.20 -0.37 2.79", "O -0.30 2.70 0.45", "Si 5.48 0.71 2.55", "O 5.82 2.23 3.06", "O 4.38 5.94 0.31", "O 6.00 3.96 0.92", "Si -0.72 1.39 -0.46", "O 5.12 4.67 3.35", "Si 2.97 6.49 -0.27", "O -0.13 5.37 1.48", "O 2.25 1.77 -2.22", "Si 6.18 3.75 2.54", "Si 5.66 5.07 -0.21", "H 5.04 5.59 3.12", "O 0.94 -2.33 1.03", "Si 4.19 -1.85 2.06", "O -1.98 3.33 3.67", "O 4.50 0.72 -1.56", "O 3.90 -2.04 0.43", "Si -0.87 4.24 0.55", "Si -0.05 -1.64 -0.06"]}}, "orbital_levels_from_the_vacuum_eV": {"about": "A thin slab's edges differ from a thick crystal's, and may be those of either face. An empty level within 1.2 eV of the vacuum is left out.", "r²SCAN+rVV10": {"clean_slab_over_the_whole_zone": {"highest_filled": -8.0, "lowest_empty": -2.19}, "free_adsorbate": {"highest_filled": -9.03}, "with_the_adsorbate_on_the_mesh": {"highest_filled": -8.01, "lowest_empty": -2.17, "shares_of_those_on_the_adsorbate": [0.0, 0.02]}}, "HSE06": {"clean_slab_over_the_whole_zone": {"highest_filled": -8.93, "lowest_empty": -2.01}, "free_adsorbate": {"highest_filled": -10.1}, "with_the_adsorbate_on_the_mesh": {"highest_filled": -8.94, "lowest_empty": -1.97, "shares_of_those_on_the_adsorbate": [0.0, 0.02]}}}, "runs_below": "They are those on the slab with its adsorbate, and any that ran out of memory. The references' had like inputs, and are left out with their warnings. The first steps were stopped after six on purpose, which the DFT code can call a failure.", "run_times": ["relaxations with a learned potential, and not DFT (99 atoms): 27 s on one shared H100.", "search for poses with the learned potential PET-MAD-S 1.6.0 and D3 (99 atoms): 1,135 s on 16 vCPUs (AMD EPYC).", "r²SCAN+rVV10 first steps from several poses in the DFT code, 4 runs (99 atoms): 72 to 529 s each on 8 vCPUs (AMD EPYC, Intel Xeon).", "r²SCAN+rVV10 relaxation, 4 runs (99 atoms): 98 to 317 s each on 8 vCPUs (Intel Xeon).", "r²SCAN+rVV10 forces at displaced structures, for vibrations, in the DFT code (99 atoms): 936 s on 8 vCPUs (Intel Xeon).", "r²SCAN+rVV10 single point, 4 runs (99 atoms): 69 to 132 s each on 8 vCPUs (AMD EPYC, Intel Xeon).", "rev-vdW-DF2 and RPBE single points, 2 runs (99 atoms): 24 to 54 s each on 8 vCPUs (AMD EPYC, Intel Xeon).", "HSE06 single point, 2 runs (99 atoms): 169 to 599 s each on 8 vCPUs (AMD EPYC, Intel Xeon).", "ωB97M-V single point, 2 runs (99 atoms): 1,088 to 1,536 s each on 8 vCPUs (Intel Xeon)."]}